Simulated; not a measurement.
{"formula": "MnNb3O6", "space_group": "C2/m", "property": "relaxed structure and formation energy", "method": {"name": "r²SCAN", "program": "dft", "known_error": "On oxides and halides in our tests, it missed measured formation enthalpies by 0.07 eV per atom and volumes by 1% on average. Its competing phases and elements may have used any of our builds. Put on one zero, their energies agreed within 0.13 meV per atom in nine of ten, but about one magnetic run in fifty ended in another state."}, "notes": ["A learned potential took the relaxation's first steps, and DFT finished it. No distortion of lower symmetry was looked for, except any that an order of spins or orbitals brings, so the crystal may be unstable against one.", "The hull is built from a list of measured and predicted phases of these elements, in the same method. Most of those were relaxed by a learned potential and then loosely by DFT, which in a few left the potential's cell as it was.", "In our tests the cohesive energies of 22 transition metals missed by 0.4 eV per atom on average, and a compound carries its elements' errors in proportion.", "A label such as Nb1 counts that element's sites, in the structure's order.", "Its gap is called direct or indirect in the zone of the magnetic cell, which is twice as large as the crystal's primitive cell and folds its bands.", "r²SCAN can choose the wrong magnetic order, or give one to a crystal that really has none."], "caution": "Some of these results are doubtful; see the notes after them.", "values": {"formation_energy_eV_per_atom": -2.522, "energy_above_hull_meV_per_atom": 28, "cohesive_energy_eV_per_atom": 6.48, "band_gap_eV": 0.12, "gap_is_direct": false, "least_direct_gap_eV": 0.2, "density_g_per_cm3": 6.05, "volume_Å3_per_atom": 11.79, "magnetic_order": "antiferromagnetic", "kind_of_order_is_decided_in_this_method": true, "net_moment_μB_per_formula_unit": 0.0, "dimensions_of_bonding": 3, "is_polar": false, "nearest_neighbours_Å": {"Nb–O": 2.0, "Mn–O": 2.22}, "neighbours": {"Mn": "8 O (6 at 2.22 to 2.37 and 2 at 2.78 Å) [distorted MnO₈ cube]", "Nb1": "4 O (2 at 2.00 and 2 at 2.03 Å) and 5 Nb (1 at 2.59, 2 at 3.04 and 2 at 3.06 Å)", "Nb2": "6 O at 2.02 to 2.15 Å and 3 Nb (1 at 3.04, 1 at 3.06 and 1 at 3.15 Å) [NbO₆ octahedron, angles 73 to 126°]", "O1": "2 Nb at 2.03 Å and 2 Mn at 2.23 Å", "O2": "2 Nb at 2.13 Å and 2 Mn at 2.22 Å", "O3": "3 Nb (1 at 2.00, 1 at 2.02 and 1 at 2.11 Å) and 1 Mn at 2.78 Å", "O4": "3 Nb (1 at 2.03, 1 at 2.04 and 1 at 2.15 Å) and 1 Mn at 2.37 Å"}, "shortest_distances_of_other_pairs_Å": {"Mn–Mn": 3.28, "Mn–Nb": 3.33}, "lowest_mixture_of_other_formulas": [{"formula": "Mn3Nb6O11", "space_group": "P-3m1", "share_of_atoms": 0.429, "formation_energy_eV_per_atom": -2.372, "structure_is_from": "the Materials Project"}, {"formula": "MnNb2O6", "space_group": "Pbcn", "share_of_atoms": 0.321, "formation_energy_eV_per_atom": -2.757, "structure_is_from": "the Materials Project"}, {"formula": "Nb2O3", "space_group": "R-3", "share_of_atoms": 0.25, "formation_energy_eV_per_atom": -2.586, "structure_is_by_analogy": true}], "energy_above_that_mixture_meV_per_atom": 28}, "measured": ["Measured at 298 K, in space group Immm: a = 6.534 Å, b = 7.106 Å and c = 10.142 Å (Hannerz et al., Solid State Sciences 1, 567, 1999; COD 1519036). The relaxed volume is 0.2% larger. The relaxed crystal is less symmetric than the measured one: its cell's shape differs by strains of up to 0.1%, and its atoms are displaced by up to 0.20 Å.", "Measured on MnNb3O6 (Immm): volume 11.77 Å³/atom (298 K, diffraction)."], "structure": {"cell": {"a": 9.658, "b": 10.143, "c": 6.545, "beta": 132.62}, "sites": [["Mn", "4i", 0.0276, 0, 0.2765], ["Nb", "4i", 0.4994, 0, 0.1971], ["Nb", "8j", 0.2217, 0.2761, 0.2192], ["O", "4g", 0, 0.1493, 0], ["O", "4h", 0, 0.1453, 0.5], ["O", "8j", 0.1899, 0.3633, 0.9121], ["O", "8j", 0.199, 0.3665, 0.4739]], "relaxed_in": "r²SCAN", "before_relaxation": {"source": "a measured one from the Crystallography Open Database", "space_group": "Immm", "cell": {"a": 6.534, "b": 7.106, "c": 10.142}, "sites": [["Mn", "4e", 0.2452, 0, 0], ["Nb", "4f", 0.2998, 0.5, 0], ["Nb", "8l", 0, 0.2239, 0.2761], ["O", "4i", 0, 0, 0.1521], ["O", "4j", 0.5, 0, 0.1463], ["O", "16o", 0.2232, 0.3057, 0.1342]]}}, "notes_on_the_results": {"notes": ["The crystal's relaxation began in space group Immm with 20 atoms in the primitive cell, and didn't keep that symmetry.", "Through its 8 O, Mn shares edges with 2 Mn and 10 Nb. Through its 4 O, Nb1 shares edges with 2 Mn, and corners with 8 Nb (Nb–O–Nb 98 to 147°). Through its 6 O, Nb2 shares edges with 4 Mn and 2 Nb, and corners with 6 Nb (Nb–O–Nb 98 to 147°).", "The formation energy is relative to antiferromagnetic δ-Mn (lower in r²SCAN than its usual form), bcc Nb and O₂ molecules.", "Another structure of this formula, a measured one (COD 1519036) in space group Immm, lies 1 meV per atom above the crystal, which counts as a tie, and has nearly the same volume.", "Without a U, the gap in r²SCAN of a compound with moments on an open d shell can be several times too narrow."]}, "run_times": {"relaxation_and_ground_state": ["r²SCAN single point, 11 runs (spin-polarised): from 9 s (20 atoms, 48 k-points) to 3.1 min (20 atoms, 384 k-points) on 4 vCPUs, summing to 13 min.", "r²SCAN single point, 5 runs (spin-polarised): from 12 s (20 atoms, 128 k-points, light settings) to 42 s (40 atoms, 192 k-points) on 16 vCPUs (AMD EPYC), summing to 1.9 min.", "r²SCAN single point, 3 runs (40 atoms, spin-polarised): from 4 s (64 k-points, light settings) to 5 s (192 k-points) on one H100 GPU, summing to 14 s.", "r²SCAN relaxation (20 atoms, 192 k-points, spin-polarised, 7 steps): 5 s on one H100 GPU.", "r²SCAN relaxation, 4 runs (40 atoms, spin-polarised): from 31 s (45 k-points, 8 steps) to 82 s (100 k-points, 5 steps) on 16 vCPUs (AMD EPYC), summing to 4.4 min.", "r²SCAN relaxation (20 atoms, 192 k-points, spin-polarised, 8 steps): 4.5 min on 4 vCPUs (Intel Xeon Platinum 8488C).", "r²SCAN single point (20 atoms, 384 k-points, spin-polarised): 4.7 min on 4 vCPUs (Intel Xeon Platinum 8175M).", "r²SCAN single point (40 atoms, 64 k-points, spin-polarised, light settings): 7 s on one H100 GPU.", "r²SCAN single point with band energies, 3 runs (40 atoms, 192 k-points, spin-polarised): from 52 s (bands at 15 k-points) to 91 s (bands at 79 k-points) on 16 vCPUs (AMD EPYC), summing to 3.5 min.", "Together these used 4.1 vCPU-hours and 26 s of an H100."]}}